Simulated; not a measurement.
{"formula": "Ba2InBiO", "space_group": "P2_1/m", "property": "electric field gradients and quadrupole couplings", "method": {"name": "r²SCAN+rVV10", "program": "dft", "known_error": "In our tests on 74 crystals, 83 quadrupole couplings of various elements lay typically 10% from the measured ones, and within 25% four times in five, though small ones can be far off."}, "notes": ["The gradients are for atoms at rest. Vzz is the tensor's principal value of largest size. A coupling is the size of eQVzz/h, for the isotope's tabulated quadrupole moment Q (Stone, IAEA, INDC(NDS)-0833, 2021, and for Bi arXiv:2503.19488). A site's number counts its element's sites in the structure's order. The gradients are calculated with harder PAW data than usual, which can change the gradients at elements other than Bi by about a tenth.", "Spin–orbit coupling is left out, which can move the gradients at and beside In and Bi. In our tests it moved some heavy elements' by next to nothing, and Bi's in Bi₂Se₃ by over half.", "The remaining notes are on the crystal's structure and ground state.", "Without spin–orbit coupling, the gap in r²SCAN+rVV10 of a compound of Pb, Bi or Po can be far wider than the real one, as it is in PbTe and Bi₂Te₃."], "values": {"sites": {"Ba1": {"Vzz_1e21_V_per_m2": -8.22, "asymmetry": 0.02, "isotope": "137Ba", "quadrupole_coupling_size_MHz": 46.9, "highest_NQR_line_MHz": 23.5}, "Ba2": {"Vzz_1e21_V_per_m2": -18.0, "asymmetry": 0.43, "isotope": "137Ba", "quadrupole_coupling_size_MHz": 103, "highest_NQR_line_MHz": 53.0}, "In": {"Vzz_1e21_V_per_m2": -11.0, "asymmetry": 0.35, "isotope": "115In", "quadrupole_coupling_size_MHz": 205, "highest_NQR_line_MHz": 33.9}, "Bi": {"Vzz_1e21_V_per_m2": -37.6, "asymmetry": 0.03, "Vzz_axis": "at 90° to its shortest bond (to In)", "isotope": "209Bi", "quadrupole_coupling_size_MHz": 384, "highest_NQR_line_MHz": 63.9}, "O": {"Vzz_1e21_V_per_m2": 5.55, "asymmetry": 0.38, "isotope": "17O", "quadrupole_coupling_size_MHz": 3.43, "highest_NQR_line_MHz": 1.0}}}, "structure": {"cell": {"a": 7.121, "b": 4.628, "c": 10.304, "beta": 104.8}, "sites": [["Ba", "2e", 0.1783, 0.25, 0.3962], ["Ba", "2e", 0.7046, 0.25, 0.9092], ["In", "2e", 0.6467, 0.25, 0.3309], ["Bi", "2e", 0.1771, 0.25, 0.7964], ["O", "2e", 0.3469, 0.25, 0.2157]], "relaxed_in": "r²SCAN+rVV10", "starting_structure": "a calculated one from the Alexandria database"}, "ground_state": {"method": "r²SCAN+rVV10", "program": "dft", "energy_above_hull_meV_per_atom": 51, "magnetic_order": "none"}, "notes_on_the_results": {"notes": ["By Löwdin's projections, Bi's p orbital along the axis of Vzz holds 1.38 electrons, and the two across it 1.19 each on average. These counts move charge from anions to cations, so they compare only between sites with like neighbours, and to about 0.03 electron. In our tests an imbalance of under 0.2 electron followed the gradient poorly."]}, "run_times": {"this_property": ["r²SCAN+rVV10 single point with electric field gradients (10 atoms, 120 k-points, 800 eV cutoff): 28 s on 16 vCPUs (AMD EPYC).", "r²SCAN+rVV10 single point (10 atoms, 120 k-points): 14 s on 16 vCPUs (AMD EPYC).", "Together these used 11 vCPU-minutes."]}}